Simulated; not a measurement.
{"formula": "Ba4InSn", "space_group": "C2/c", "property": "plasma frequency and Fermi velocity", "method": {"name": "r²SCAN", "program": "The DFT code and BoltzTraP2 26.3.1", "known_error": "In our tests on 28 metals, its plasma frequencies missed the measured ones by 13% in the median and were mostly too high, most of all in the magnets Fe and FeSn, at 1.7 and 2.6 times the measured."}, "notes": ["BoltzTraP2 interpolated the bands from 276 irreducible k-points. The sums over the Fermi surface are at 300 K, without spin–orbit coupling. The plasma frequency is Drude's, unscreened. All electrons are taken to have one mean free path λ, which isn't calculated. Correlations that make electrons heavier are left out."], "structure": {"cell": {"a": 11.178, "b": 15.981, "c": 7.879, "beta": 122.09}, "sites": [["Ba", "8f", 0.1268, 0.1768, 0.0785], ["Ba", "8f", 0.1936, 0.4475, 0.258], ["In", "4e", 0, 0.0096, 0.25], ["Sn", "4e", 0, 0.638, 0.25]], "relaxed_in": "r²SCAN", "starting_structure": "a calculated one from the Alexandria database"}, "values": {"plasma_frequency_eV": 1.54, "rms_fermi_velocity_1e5_m_per_s": 3.67, "resistivity_times_mean_free_path_1e-16_ohm_m2": 82.9, "lowest_plasma_frequency_eV": 0.91, "highest_plasma_frequency_eV": 2.23, "resistivity_times_mean_free_path_along_best_axis_1e-16_ohm_m2": 44.1, "resistivity_times_mean_free_path_along_worst_axis_1e-16_ohm_m2": 193}, "ground_state": {"method": "r²SCAN", "program": "dft", "energy_above_hull_meV_per_atom": 83, "magnetic_order": "none"}, "notes_on_the_results": {"notes": ["The plasma frequency is 2.23 eV at 6° from c, 1.16 at 6° from the normal to the bc plane and 0.91 along b, with a root mean square of 1.54. On their own k-mesh, these sums have 0.34 states per eV and atom at the Fermi level.", "The resistivity times λ is 44.1 × 10⁻¹⁶ Ω m² at 6° from c, 120 at 6° from the normal to the bc plane and 193 along b, with a harmonic mean of 82.9."]}, "run_times": {"this_property": ["r²SCAN single point with band energies, 5 runs (12 atoms, 80 k-points): from 18 s (bands at 39 k-points) to 52 s (bands at 320 k-points) on 16 vCPUs (AMD EPYC), summing to 3.1 min.", "BoltzTraP2, band interpolation and Boltzmann transport, 3 runs (12 atoms, 8 bands): from 3 s (39 irreducible k-points) to 3 s (276 irreducible k-points) on 4 vCPUs (AMD EPYC), summing to 9 s.", "Together these used 50 vCPU-minutes."]}}